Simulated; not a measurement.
{"formula": "C11H12CuMoN2O9P2", "space_group": "P-1", "property": "orbital make-up of the electronic states", "method": {"name": "r²SCAN+rVV10, with Löwdin's projections of the states", "program": "our DFT code", "known_error": "In our tests on 61 crystals, our DFT code and VASP agreed within 0.05 eV on a centre and 1 point on a share nine times in ten, but another choice of orbitals often changes a share by 10 to 60% of itself, and typically moves a centre by 0.1 eV, or by 0.3 for an early metal's d and 0.7 for a metal's p."}, "notes": ["Our DFT code projects the states on free atoms' orbitals, made orthogonal by Löwdin's method, and our own script averages over energy, so counts and shares are approximate.", "A shell's centre is the mean energy of the middle 80% of its filled states, over all its element's atoms, and its marks are the means around their 10% and 90% points. Its count includes its share of the bonds, so a formally empty shell has one too.", "What a shell has below the lowest energy that is counted, as in the 2s bands of N, O and F, is left out, so its count can be short.", "Energies are from the valence-band top, and states are counted down to −12 eV. A shell may have gaps between its marks, so its centre is a mean and needn't be a level. Weight in a distant band can pull a mark far out, and the centre too.", "The shares of the highest filled and the lowest empty state are means over any states that are degenerate with them. Those within 0.3 eV can differ, since a flatter band nearby can outweigh that state.", "The rest of the states lies in shells that aren't named, such as most elements' outer s, or in no orbital, as between the atoms. Most metals' empty p shells aren't projected on, so their neighbours' counts and shares take in part of that weight.", "The remaining notes are on the crystal's structure and ground state.", "r²SCAN binds monovalent Cu in oxides too weakly against divalent Cu and the metal, by about 0.1 eV for each Cu atom in our test against measurement. So it makes Cu₂O unstable against CuO and Cu, though the real one is stable.", "Without a U, the gap in r²SCAN+rVV10 of a compound with moments on an open d shell can be several times too narrow.", "r²SCAN+rVV10 can choose the wrong magnetic order, or give one to a crystal that really has none."], "caution": "The crystal's structure or ground state is in some doubt; see the notes after the results.", "values": {"filled_shells": {"N 2p": {"electrons_per_atom": 3.6, "centre_eV": -5.12, "lower_mark_eV": -10.0, "upper_mark_eV": -1.7}, "H 1s": {"electrons_per_atom": 0.6, "centre_eV": -6.12, "lower_mark_eV": -9.9, "upper_mark_eV": -3.4}, "Cu 3d": {"electrons_per_atom": 9.2, "centre_eV": -2.04, "lower_mark_eV": -4.5, "upper_mark_eV": -0.5}, "Mo 4d": {"electrons_per_atom": 3.4, "centre_eV": -4.85, "lower_mark_eV": -7.2, "upper_mark_eV": -3.0}, "C 2p": {"electrons_per_atom": 2.9, "centre_eV": -5.2, "lower_mark_eV": -9.8, "upper_mark_eV": -1.7}, "P 3p": {"electrons_per_atom": 1.2, "centre_eV": -5.63, "lower_mark_eV": -7.3, "upper_mark_eV": -2.7}, "O 2p": {"electrons_per_atom": 4.9, "centre_eV": -3.44, "lower_mark_eV": -7.1, "upper_mark_eV": -1.3}}, "shares_within_0.3_eV_of_the_valence_band_top_percent": {"Cu 3d": 32, "O 2p": 30, "N 2p": 22, "C 2p": 5, "H 1s": 2, "P 3p": 1, "the rest": 9}, "shares_within_0.3_eV_of_the_conduction_band_bottom_percent": {"Cu 3d": 59, "N 2p": 13, "O 2p": 13, "C 2p": 2, "H 1s": 1, "Mo 4d": 1, "P 3p": 1, "the rest": 9}, "shares_of_the_highest_filled_state_percent": {"Cu 3d": 32, "O 2p": 30, "N 2p": 22, "C 2p": 5, "H 1s": 2, "P 3p": 1, "the rest": 9}, "shares_of_the_lowest_empty_state_percent": {"Cu 3d": 58, "N 2p": 13, "O 2p": 12, "Mo 4d": 2, "C 2p": 2, "H 1s": 1, "P 3p": 1, "the rest": 9}, "other_spins_edge_below_the_valence_band_top_eV": 0.31, "other_spins_edge_above_the_conduction_band_bottom_eV": 0.42, "top_and_bottom_have_opposite_spins": true}, "structure": {"cell": {"a": 8, "b": 8.622, "c": 11.779, "alpha": 82.06, "beta": 76.99, "gamma": 75.06}, "sites": [["N", "2i", 0.1912, 0.3511, 0.4697], ["N", "2i", 0.3039, 0.5926, 0.3505], ["H", "2i", 0.0423, 0.3693, 0.0047], ["H", "2i", 0.0661, 0.0767, 0.6809], ["H", "2i", 0.116, 0.1444, 0.4612], ["H", "2i", 0.1194, 0.2639, 0.803], ["H", "2i", 0.1426, 0.887, 0.0798], ["H", "2i", 0.1753, 0.6941, 0.0869], ["H", "2i", 0.2152, 0.1988, 0.9683], ["H", "2i", 0.2157, 0.5113, 0.7088], ["H", "2i", 0.2978, 0.7128, 0.6115], ["H", "2i", 0.3808, 0.7028, 0.1875], ["H", "2i", 0.4077, 0.932, 0.482], ["H", "2i", 0.4495, 0.9292, 0.2643], ["Cu", "2i", 0.2382, 0.4095, 0.2996], ["Mo", "2i", 0.3281, 0.7715, 0.8629], ["C", "2i", 0.1116, 0.1831, 0.6407], ["C", "2i", 0.1378, 0.2192, 0.5206], ["C", "2i", 0.1395, 0.2895, 0.7091], ["C", "2i", 0.1581, 0.2884, 0.0321], ["C", "2i", 0.1938, 0.4273, 0.6564], ["C", "2i", 0.2203, 0.4544, 0.5351], ["C", "2i", 0.2817, 0.5922, 0.4677], ["C", "2i", 0.3172, 0.7138, 0.5176], ["C", "2i", 0.3635, 0.7102, 0.2805], ["C", "2i", 0.3787, 0.8365, 0.4444], ["C", "2i", 0.4025, 0.8356, 0.3243], ["P", "2i", 0.085, 0.1824, 0.1716], ["P", "2i", 0.3132, 0.405, 0.0321], ["O", "2i", 0.1231, 0.7589, 0.804], ["O", "2i", 0.1416, 0.0044, 0.1636], ["O", "2i", 0.1458, 0.2369, 0.2698], ["O", "2i", 0.148, 0.7928, 0.0349], ["O", "2i", 0.2496, 0.503, 0.1397], ["O", "2i", 0.2925, 0.9745, 0.8582], ["O", "2i", 0.3241, 0.5176, 0.921], ["O", "2i", 0.4796, 0.7218, 0.7363], ["O", "2i", 0.4893, 0.2794, 0.0373]], "relaxed_in": "r²SCAN+rVV10", "starting_structure": "a measured one from the Crystallography Open Database"}, "ground_state": {"method": "r²SCAN+rVV10", "program": "our DFT code", "energy_above_hull_meV_per_atom": 182, "magnetic_order": "ferromagnetic", "kind_of_order_is_decided_in_this_method": false}, "notes_on_the_results": {"notes": ["The remaining notes are on the crystal's structure and ground state.", "The magnetic order is undecided, since the lowest states are too close to rank with confidence."]}, "run_times": {"this_property": ["Our DFT code, r²SCAN+rVV10 single point with density of states (76 atoms, 36 k-points, 280-point k-mesh for the density of states, spin-polarised): 11 min on 16 vCPUs (AMD EPYC)."]}}